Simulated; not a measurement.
{"formula": "C7H7ClN2S", "space_group": "P-1", "property": "spin–orbit splittings at the band edges", "method": {"name": "r²SCAN with spin–orbit coupling", "program": "dft", "known_error": "In our tests on 11 semiconductors with no atom heavier than tellurium, r²SCAN's split-off energies were typically 5% under the measured ones (in Carrier and Wei, arXiv:cond-mat/0403409), while its gaps are usually too narrow, and its spin splittings have had only one test against measurement (Sakano et al., arXiv:1205.3005)."}, "notes": ["The bands, and so the gap, were made self-consistent with spin–orbit coupling, with no atom moved.", "The crystal has an inversion, which with time reversal keeps every level twofold, so no band's spins are split.", "Coordinates of k are in the reciprocal axes of the conventional cell.", "The remaining notes are on the crystal's structure and ground state.", "In a crystal of molecules, the gap in r²SCAN+rVV10 was typically 35 to 45% narrower than by G₀W₀ in our tests."], "values": {"r²SCAN_gap_without_the_coupling_eV": 3.58, "r²SCAN_gap_with_the_coupling_eV": 3.58, "valence_top_at": "near k = (0.42, 0.08, −0.33)", "conduction_bottom_at": "near k = (0.33, 0.04, 0.29)", "valence_spin_splitting_meV": 0, "valence_spin_splitting_coefficient_α_eV_Å": 0, "conduction_spin_splitting_meV": 0, "conduction_spin_splitting_coefficient_α_eV_Å": 0}, "structure": {"cell": {"a": 5.308, "b": 8.54, "c": 9.124, "alpha": 103.26, "beta": 92.92, "gamma": 95.12}, "sites": [["C", "2i", 0.0741, 0.2874, 0.0245], ["C", "2i", 0.0902, 0.9419, 0.2374], ["C", "2i", 0.1336, 0.1582, 0.7685], ["C", "2i", 0.1539, 0.8077, 0.9799], ["C", "2i", 0.2188, 0.2729, 0.9011], ["C", "2i", 0.2324, 0.9234, 0.112], ["C", "2i", 0.3736, 0.2634, 0.5836], ["H", "2i", 0.1542, 0.0321, 0.3397], ["H", "2i", 0.1128, 0.4089, 0.6795], ["H", "2i", 0.2635, 0.7922, 0.8814], ["H", "2i", 0.3302, 0.4998, 0.5815], ["H", "2i", 0.3384, 0.028, 0.5993], ["H", "2i", 0.3969, 0.3476, 0.9074], ["H", "2i", 0.4083, 1.0005, 0.1185], ["N", "2i", 0.2679, 0.401, 0.6194], ["N", "2i", 0.2833, 0.1406, 0.643], ["S", "2i", 0.3853, 0.7586, 0.5331], ["Cl", "2i", 0.1927, 0.4242, 0.1911]], "relaxed_in": "r²SCAN+rVV10", "starting_structure": "a measured one from the Crystallography Open Database"}, "ground_state": {"method": "r²SCAN+rVV10", "program": "dft", "energy_above_hull_meV_per_atom": 237, "magnetic_order": "none"}, "notes_on_the_results": {"notes": ["Without the coupling, neither edge is a threefold level that lies clear of the other bands, so no split-off energy is given."]}, "run_times": {"this_property": ["r²SCAN single point, 2 runs (36 atoms): 6 s (30 k-points) and 10 s (112 k-points) on 16 vCPUs (AMD EPYC).", "r²SCAN single point with band energies, 2 runs (36 atoms, 30 k-points): 8 s (bands at 45 k-points) and 10 s (bands at 114 k-points) on 16 vCPUs (AMD EPYC).", "r²SCAN+SOC single point with band energies (36 atoms, 30 k-points, with a search for the band edges over many further k-points): 17 s on 16 vCPUs (AMD EPYC).", "Together these used 14 vCPU-minutes."]}}